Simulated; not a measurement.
{"formula": "Ba2YCu3O7", "space_group": "Pmmm", "property": "relaxed structure and ground state", "method": {"name": "r²SCAN+rVV10", "program": "dft", "in_general": "The crystal is relaxed with density functional theory in a plane-wave PAW code, using r²SCAN+rVV10, with spin. That is r²SCAN, a meta-GGA functional, with the nonlocal rVV10 term for dispersion forces. DFT starts from a learned potential's guess (PET-MAD or PET-OMat) where that lies near the starting structure, and from the starting structure too where the guess goes far. A few collinear magnetic orders are tried wherever a moment survives, and the relaxation keeps the starting symmetry unless such an order lowers it. All this is at 0 K, for perfectly ordered crystals, without zero-point energy, spin–orbit coupling or a Hubbard U.", "caveats": ["The ground state's runs didn't search the filling of the open d or f shell, so a state of lower energy, perhaps with a gap, may have been missed."]}, "values": {"volume_Å3_per_atom": 13.06, "density_g_per_cm3": 6.52, "formation_energy_eV_per_atom": -2.121, "cohesive_energy_eV_per_atom": 5.29, "band_gap_eV": 0.0, "magnetic_order": "antiferromagnetic", "net_spin_moment_μB_per_formula_unit": 0.0, "largest_atomic_spin_moment_μB": 0.4}, "structure": {"cell": {"a": 3.809, "b": 3.859, "c": 11.55}, "sites": [["Ba", "2q", 0, 0, 0.3179], ["Y", "1a", 0, 0, 0], ["Cu", "1h", 0.5, 0.5, 0.5], ["Cu", "2t", 0.5, 0.5, 0.1461], ["O", "1d", 0.5, 0, 0.5], ["O", "2r", 0, 0.5, 0.1227], ["O", "2s", 0.5, 0, 0.1229], ["O", "2t", 0.5, 0.5, 0.3401]], "relaxed_in": "r²SCAN+rVV10", "starting_structure": "a measured one from the Crystallography Open Database", "before_relaxation": {"space_group": "Pmmm", "cell": {"a": 3.814, "b": 3.881, "c": 11.639}, "sites": [["Ba", "2q", 0, 0, 0.3173], ["Y", "1a", 0, 0, 0], ["Cu", "1h", 0.5, 0.5, 0.5], ["Cu", "2t", 0.5, 0.5, 0.1455], ["O", "1d", 0.5, 0, 0.5], ["O", "2r", 0, 0.5, 0.1225], ["O", "2s", 0.5, 0, 0.123], ["O", "2t", 0.5, 0.5, 0.3412]]}}, "measured": ["Measured at an unlisted temperature: a = 3.814 Å, b = 3.881 Å and c = 11.639 Å (Capponi et al., Europhysics Letters (EPL), 1987; COD 1001455). The relaxed volume is 1.5% smaller. In the measured cell, the relaxed fractional coordinates put every atom within 0.02 Å of its measured place."], "notes_on_the_results": {"notes": ["Relaxed Ba₂YCu₃O₇: space group Pmmm, 13 atoms in the primitive cell, 13.06 Å³ per atom, 6.52 g/cm³", "Neighbours: Ba has 10 O at 2.72 to 2.97 Å. Y has 8 O (4 at 2.38 and 4 at 2.39 Å) [YO₈ cube]. Cu1 has 4 O (2 at 1.85 and 2 at 1.93 Å) [CuO₄ square]. Cu2 has 5 O (2 at 1.92, 2 at 1.95 and 1 at 2.24 Å) [CuO₅ square pyramid]. O1 has 2 Cu at 1.93 Å (180° apart) and 4 Ba at 2.84 Å. O2 and O3 have 2 Cu at 1.92 to 1.95 Å (164° apart), 2 Y at 2.38 to 2.39 Å and 2 Ba at 2.95 to 2.97 Å. O4 has 2 Cu at 1.85 and 2.24 Å (180° apart) and 4 Ba at 2.72 Å. The shortest Y–Cu distance is 3.19 Å, Ba–Cu 3.36 Å, Cu–Cu 3.38 Å, Ba–Y 3.67 Å, Ba–Ba 3.81 Å and Y–Y 3.81 Å.", "Formation energy: −2.121 eV per atom, from bcc Ba (space group Im-3m), hcp Y (space group P6_3/mmc, ferromagnetic in r²SCAN+rVV10, unlike the real metal; the moments lower it by about 40 meV per atom), fcc Cu (space group Fm-3m) and O₂ molecules.", "Magnetism: antiferromagnetic, with no net moment. Spins are opposed in all of the Cu2–Cu2 pairs at 3.38 Å and in all at 3.81 Å. The pairs that O bridges at over 140° are Cu–O–Cu at 3.81 Å (164°) and 3.86 Å (164°), all opposed. The moments within atomic spheres, whose radii are about 0.4 of each atom's shortest bond and so grow with it, are Cu2 ±0.40 μB.", "This is the lowest state found from 12 collinear starts. On the structure relaxed from parallel spins, rougher runs with fewer k-points give the states these energies in meV per magnetic atom, by the share of Cu2–Cu2 pairs that are opposed: this order (all at 3.38 Å, all at 3.80 Å, all at 3.86 Å and none at 8.17 Å), −30; none at 3.38 Å, all at 3.80 Å, all at 3.86 Å and all at 8.17 Å, −24; none at 3.38 Å, all at 3.80 Å, all at 3.86 Å and none at 8.17 Å, −23; parallel (0.1 μB on Cu), 0. With each relaxed and with the full k-points, this state lies 25 meV per magnetic atom below the state without moments. The list leaves out the state without moments, which lies at +3.9. The atoms that count as magnetic here are 2/3 of the Cu.", "Band gap (r²SCAN+rVV10): none, so it is a metal. The density of states at the Fermi level, averaged over about 0.1 eV, is 0.19 per eV per atom."]}, "run_times": {"this_calculation": ["r²SCAN+rVV10 single point, 9 runs (13 atoms): from 13 s (120 k-points, light settings) to 30 s (120 k-points, spin-polarised, light settings) on 4 vCPUs, summing to 3.2 min.", "r²SCAN+rVV10 single point, 12 runs (spin-polarised): from 9 s (26 atoms, 64 k-points, light settings) to 2.0 min (26 atoms, 243 k-points) on 16 vCPUs, summing to 5.6 min.", "r²SCAN+rVV10 relaxation, 3 runs (spin-polarised): from 22 s (13 atoms, 240 k-points, 6 steps) to 30 s (13 atoms, 240 k-points, 5 steps) on 16 vCPUs (AMD EPYC), summing to 82 s.", "r²SCAN+rVV10 single point with band energies (26 atoms, 243 k-points, bands at 110 k-points, spin-polarised): 60 s on 16 vCPUs (Intel Xeon).", "Together these used 2.3 vCPU-hours."]}}